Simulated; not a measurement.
{"formula": "GdH2", "space_group": "Fm-3m", "property": "optical response and colour of a metal", "method": {"name": "r²SCAN", "program": "dft", "known_error": "In our tests on 21 metals, its reflectance near 633 nm missed the measured one by 4 percentage points in the median, but by 19 to 28 in copper, TiN and AuAl₂, and in an earlier test by 38 in VN."}, "notes": ["The spectrum is that of independent particles, without local fields or spin–orbit coupling. The free electrons' damping isn't calculated, but taken as 0.1 eV. The transitions between bands are smeared by 0.1 eV, and their lifetimes, which would smooth peaks and dips, are left out.", "A reflectance is a flat surface's at normal incidence, and the colour is that of its mirror reflection in daylight. They and ε are means over polarisations. The film is free-standing and has that mean ε, and the sunlight is AM1.5G. The sphere is far smaller than the wavelength, and a value for a range is a mean over photon energy. The dip is the lowest clear local minimum from 390 to 750 nm, and its place is only rough.", "The lowest plasmon is taken as the first energy at which ε₁ rises through zero with an ε₂ under 2, or under 5 if that zero is sharp. The strongest peak of energy loss can lie far higher. Over 8 eV ε₁ often grazes zero, so the plasmon can be many eV wide, and another zero could have counted. Its energy hasn't been tested against measurement.", "The remaining notes are on the crystal's structure and ground state.", "r²SCAN can choose the wrong magnetic order in a metal."], "caution": "Some of these results are doubtful; see the notes after them.", "structure": {"cell": {"a": 5.288}, "sites": [["Gd", "4a", 0, 0, 0], ["H", "8c", 0.25, 0.25, 0.25]], "relaxed_in": "r²SCAN", "starting_structure": "a measured one from the Crystallography Open Database"}, "values": {"unscreened_plasma_energy_of_free_electrons_eV": 3.64, "polarisation_of_plasmon_and_onset": "in the direction in which the crystal conducts best", "lowest_plasmon_eV": 15.55, "interband_onset_eV": 0.46, "reflectance_percent": {"450 nm": 23, "550 nm": 21, "633 nm": 17, "650 nm": 19}, "permittivity_at_633_nm": {"ε1": 1.9, "ε2": 3.2}, "dip_in_reflectance": {"wavelength_nm": 610, "reflectance_percent": 16}, "interband_ε2": {"0.5 eV": 3.2, "0.75 eV": 22, "1 eV": 12, "1.25 eV": 4.6, "1.5 eV": 3.9, "2 eV": 2.9, "3 eV": 4.6, "5 eV": 4.2}, "colour_CIELAB": {"L*": 52, "a*": -3, "b*": -6, "C*": 7}, "sunlight_absorbed_by_an_opaque_piece_percent": 61, "daylight_through_a_10_nm_film_percent": 66, "width_of_hyperbolic_range_eV": null, "absorption_of_a_small_sphere_in_water_um2_per_um3": {"400 to 700 nm": 17, "700 to 1350 nm": 21}, "mean_interband_ε2_from_800_to_2500_nm": 11}, "ground_state": {"method": "r²SCAN", "program": "dft", "energy_above_hull_meV_per_atom": 0, "magnetic_order": "antiferromagnetic"}, "notes_on_the_results": {"notes": ["The free electrons' plasma energy is 3.64 eV (4.1 at 40° from a, 4.1 at 36° from b and 2.5 at 55° from b). The plasmon is given for light polarised in the direction in which the crystal conducts best. That polarisation's ε₁ first rises through zero at 1.60 eV, but with an ε₂ of 4.1 that is too damped to count as a plasmon. With such a loss a zero counts only if its width is under a fifth of its energy, and this one's width is 1.39 eV. The lowest zero that is sharp, or has little loss, is the plasmon at 15.55 eV.", "Up to 8 eV, the mean ε₂ of the transitions between bands has local peaks of 22 at 0.8 eV and 6.8 at 3.5 eV. For light polarised in the direction in which the crystal conducts best, the ε₂ of the transitions between bands first reaches 1 at 0.46 eV. A clear window, in which it stays under 1 just above the plasmon, is looked for only where the plasmon lies under 5 eV.", "Between 0.5 and 5 eV, a small sphere of it in water absorbs with its most prominent peak at 1.35 eV, where its cross-section for each volume is 35 μm² per μm³ and ε is −3.0 + 3.4i for the polarisation that absorbs most. By 5 eV that cross-section has risen further, to 50. The sphere's plasmon needs ε₁ near −3.5 and a small ε₂.", "From 0.47 eV to 0.61 eV the crystal is hyperbolic: ε₁ is negative for one polarisation and positive for another, and in both larger in size than ε₂. The loss matters least at 0.52 eV, where ε is −40 + 15i at 41° from b and 18 + 11i at 55° from b. Its lower end is set by the positive ε₁, and just beyond it ε is 6.2 + 7.9i at 55° from b. Its upper end is set by the positive ε₁, and just beyond it ε is 26 + 28i at 55° from b.", "These are the figures of the magnetic order that is given, and can change much with that order. The plasma energy and colour can be far off if the moments are false. Its magnetic order, with its orbitals, has less symmetry than the structure, and so adds to any difference between polarisations. Domains, or warmth, would average that part out. r²SCAN misplaces the f levels of Gd, so the transitions from or to them are unreliable.", "The order of its spins splits polarisations that the structure makes alike, so its contrast between polarisations and any hyperbolic range may owe something to that order, and aren't given as values.", "The remaining notes are on the crystal's structure and ground state.", "In its magnetic order, a distortion strains the crystal by up to 0.3%, which is averaged out in the structure that is given."]}, "run_times": {"this_property": ["r²SCAN single point with independent-particle optics (6 atoms, 2,916 k-points, 49 empty bands, spin-polarised): 5.8 min on 16 vCPUs (AMD EPYC)."]}}